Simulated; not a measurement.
{"property": "capture of carriers at a defect's level", "host": "β-Si₃N₄", "formula": "Si3N4", "space_group": "P6_3/m", "defect": "B on a site of Si next to an interstitial H", "symbol": "B_Si–H_i", "level": "(0/-1)", "method": "Every value is calculated by DFT, and not measured, in our plane-wave PAW DFT code. Each is under its method's name: the screened hybrid HSE06; DD-r²SCAN, which is r²SCAN with a share of 1/ε∞ = 0.248 of unscreened exact exchange; the middle-range hybrid HISS; or plain r²SCAN, whose gap is too narrow. The cell has 168 sites, on r²SCAN's lattice, with one mean-value k-point and smooth cutoffs centred on 480 eV (HSE06 and HISS) and 510 eV (DD-r²SCAN and r²SCAN). Each charge's start came from a search of many sites, shapes and spins in r²SCAN and HSE06, on an earlier build. HSE06 relaxed those starts. To find two states that a downhill path joins, one charge's structure is then given the other charge and relaxed. Each method relaxed both states at those spins, and followed each along the line through the minima, with closed shells kept unpolarised. Lower electronic states were searched for at both minima's structures, and not at the other points. The points take a looser SCF tolerance than the default, which moved a test's energy by under 0.2 meV. Where the carrier leaves its orbital on the defect, the difference of the two curves is extended as a straight line. Levels have Kumagai and Oba's correction (Phys. Rev. B 89, 195205), and count from that method's own band edges. The ions beyond the cell are added, as a second vibration that a point charge displaces, to the relaxation energies, Huang–Rhys factors, light, barriers and cross-sections. Cross-sections follow Alkauskas, Yan and Van de Walle (Phys. Rev. B 90, 075202), on each method's anharmonic curves. All take HSE06's electron–phonon coupling with the bands within 26 meV of the edge, uncorrected for the cell's charge, and a point charge's Sommerfeld factor at HSE06's harmonic mean mass. That analysis is by our own code. There is no spin–orbit coupling, dispersion term, vibrational entropy or narrowing of the gap by vibrations.", "lab_check": {"result": "This kind missed most of the marks that were set before it was compared with measurements. Only its levels passed. The figures are HSE06's, mostly for Si, Ge and GaN, and no gate oxide or silicon nitride was checked.", "levels": "Passed in HSE06 and DD-r²SCAN, and missed in the other two. 55 of 57 were found, and missed by 0.13 eV on average (10% of the gap), and by up to 0.67. DD-r²SCAN's missed by 0.13, HISS's by 0.18 and r²SCAN's by 0.28. Differences within a host missed by 0.14 eV, which is 90% of their mean size, though those over 0.2 eV had the right sign in 93% of pairs. The only three in oxides (Ga₂O₃ and ZnO) were all about 0.4 eV too shallow (34 to 71% of their depth). HSE06's gaps of GaN and AlN are 8% too narrow, and the other hybrids' 5 to 16% too wide. Oxides' gaps may be further off.", "relaxation_energies": "Missed. 20 were too large by 0.17 eV on average (53% of the measured mean), as an offset and not a factor, and the other hybrids' were larger still. In GaN about 0.07 eV of that comes from how the measured ones are defined. Changes within a host were good to 28%, and those over 0.1 eV had the right sign in 96% of pairs. Ten phonon energies were 37% too low, largely as they leave out the ions beyond the cell.", "light": "Missed. All 16 energies were too low, by 0.45 eV on average (17%; DD-r²SCAN's missed by 12% and HISS's by 11%) and by up to 1.3 in ZnO, though changes over 0.2 eV within a host all had the right sign. Ten widths in GaN were within 11% on average, but their order was unreliable.", "cross_sections": "Missed badly. 30 of 44 got a value. The 16 that release under three times their relaxation energy were off by a median factor of 10, and by up to 10⁵. The other 14 were off by a median factor of about 6,000, and by up to 10¹⁰ or more, nearly all too low, as were all 7 at attractive centres.", "barriers": "Missed. The cross-sections' own had a value for only 11, which missed by 0.02 eV on average, or as much as their size. Of the 16 classical barriers on the curves, 8 were under 0.1 eV, and the rest were 0.12 to 2.3 eV. So a high barrier or a small cross-section here doesn't show that the real capture is slow."}, "known_error": "A random sample, of 69 levels of 25 defects, was repeated in HSE06 in a cell about twice as large, at one k-point. In gaps over 2 eV the levels moved by 0.3% of the gap on average, the relaxation energies by 1.5% of their mean and the barriers by 5% of theirs. In narrower gaps those were 1.3%, 7% and 27%, the last mostly in a few cases. Cross-sections typically moved under twofold, but at worst by over 10⁵ (in Ge). By the later, fuller set of those repeats, about one in nine distances between the minima, and one in seven Huang–Rhys factors, moved by 10% or more. Searching 26 crossings in all coordinates changed their barriers by about 20% of their mean, and lowered 5 by over 0.1 eV. In a small cell, VASP's HSE06 repeated 172 sums of the two relaxation energies to 0.3% of their mean in the wider gaps, and to 0.5% in the narrower. In one more it ended in another electronic state, and was 55% higher. A barrier that rests on an extended curve is rough. Searching 61 defects again, with three times the random moves, found a lower state at 7 of their 183 stable charges (4%).", "definitions": "Q is the mass-weighted distance along the straight line from the higher charge's minimum (x = 0) to the lower's (x = 1). A charge's relaxation energy is its energy at the other's structure above its own minimum. Its phonon energy is from the cell's curvature along Q about that minimum, and its Huang–Rhys factor counts the phonons in its relaxation. A barrier on the curves is the least classical energy at which the two states meet, with the carrier at its band's edge. Tunnelling or a crossing off the line can make a real activation energy far lower, and a repulsive centre's field adds to it. Marcus's is (released − λ)²/4λ, for the mean relaxation energy λ, where the two are within twofold. A capture is inverted if it releases more than the final charge's relaxation energy. Light's energies are vertical ones, between the level and that band's edge. They're given where they lie in the gap and both charges keep the carrier on the defect, and don't show that it glows. A width is at half height, for a Gaussian. It takes one vibration along the line for all those in the cell, and so is narrower than they would give wherever soft and stiff ones both take part. A cross-section is for direct capture by many phonons alone, into one final structure, and is the coefficient over √(3kT/m), with the density-of-states mass. It leaves out capture through excited or hydrogen-like states, other vibrations, Auger capture and light, so a real one can be far larger. The carrier is taken to be in its band, though many oxides trap holes by themselves. A host's atom between the sites, with an empty site beside it, has sometimes just swung aside by about 1 Å, with its bonds whole. A small v is a vacancy.", "notes_with_values_in_HSE06_unless_they_name_another_method": ["Some of these results are doubtful; see the notes after them."], "band_gap_eV": {"HSE06": 5.77, "DD-r²SCAN": 6.95, "HISS": 6.62, "r²SCAN": 4.99}, "level_above_valence_band_eV": {"HSE06": 4.79, "DD-r²SCAN": 5.24, "HISS": 5.34, "r²SCAN": 3.97}, "distance_between_the_minima_u½Å": {"HSE06": 1.87, "DD-r²SCAN": 1.92, "HISS": 1.92, "r²SCAN": 1.89}, "longest_move_of_an_atom_Å": {"HSE06": 1.14, "DD-r²SCAN": 1.16, "HISS": 1.18, "r²SCAN": 1.13}, "part_of_each_relaxation_energy_from_ions_beyond_the_cell_eV": 0.21, "states": [{"charge": 0, "net_spin_μB": 0, "structure_in_HSE06": "One H lies between the sites, with 1 N at 1.03 Å. One B lies on a 4-fold site of Si, with 4 N at 1.54 to 1.83 Å. Those two atoms are 2.12 Å apart.", "relaxation_energy_eV": {"HSE06": 4.71, "DD-r²SCAN": 4.93, "HISS": 5.26, "r²SCAN": 4.22}, "phonon_energy_meV": {"HSE06": 318, "DD-r²SCAN": 313, "HISS": 325, "r²SCAN": 305}, "Huang_Rhys_factor": {"HSE06": 16.0, "DD-r²SCAN": 17.0, "HISS": 17.0, "r²SCAN": 15.0}}, {"charge": -1, "net_spin_μB": 1, "structure_in_HSE06": "One H lies between the sites, with 7 N at 2.35 to 2.80 Å and 3 Si at 2.57 to 2.78 Å. One B lies on a 4-fold site of Si, with 4 N at 1.60 to 1.62 Å. Those two atoms are 2.96 Å apart.", "relaxation_is_a_rough_one_from_an_extended_curve_in": "HSE06, DD-r²SCAN, HISS and r²SCAN", "relaxation_energy_eV": {"HSE06": 2.27, "DD-r²SCAN": 2.56, "HISS": 2.57, "r²SCAN": 2.28}, "phonon_energy_meV": {"HSE06": 62, "DD-r²SCAN": 64, "HISS": 66, "r²SCAN": 62}, "Huang_Rhys_factor": {"HSE06": 35.0, "DD-r²SCAN": 38.0, "HISS": 37.0, "r²SCAN": 35.0}}], "electron_capture": {"reaction": "B_Si–H_i(0) + e⁻ → B_Si–H_i(-1)", "centre": "neutral", "energy_released_eV": {"HSE06": 0.98, "DD-r²SCAN": 1.71, "HISS": 1.28, "r²SCAN": 1.01}, "barrier_rests_on_an_extended_curve_in": "HSE06, DD-r²SCAN, HISS and r²SCAN", "barrier_on_the_curves_eV": {"DD-r²SCAN": "0.1 to 0.2, by where the extension begins"}, "Marcus's_barrier_eV": {"DD-r²SCAN": 0.28, "r²SCAN": 0.39}, "absorbed_light_that_frees_the_carrier_eV": {"HSE06": 5.69, "DD-r²SCAN": 6.64, "HISS": 6.55}, "direct_multiphonon_cross_section_at_300_K_cm²": {"HSE06": 1.9e-20, "HISS": 1.4e-19, "r²SCAN": 1.7e-20}, "its_range_among_the_hybrids_in_decades": 0.9, "in_HSE06": {"coupling_eV_per_u½Å": 0.0053, "coupling_taken_at": "B_Si–H_i(-1)", "Sommerfeld_factor_at_300_K": 1.0, "coefficient_at_300_K_cm³_per_s": 2.6e-13, "cross_section_cm²": {"150 K": 2.4e-20, "450 K": 2.7e-20}, "its_activation_energy_near_300_K_eV": 0.0}}, "hole_capture": {"reaction": "B_Si–H_i(-1) + h⁺ → B_Si–H_i(0)", "centre": "attractive", "energy_released_eV": {"HSE06": 4.79, "DD-r²SCAN": 5.24, "HISS": 5.34, "r²SCAN": 3.97}, "barrier_on_the_curves_eV": {"HSE06": 0.0, "DD-r²SCAN": 0.04, "HISS": 0.0, "r²SCAN": 0.02}, "Marcus's_barrier_eV": {"DD-r²SCAN": 0.15, "r²SCAN": 0.04}, "emitted_light_eV": {"HSE06": 0.08, "DD-r²SCAN": 0.31, "HISS": 0.08}, "no_cross_section": "No usable electron–phonon coupling was obtained."}, "agreement_between_methods": {"the_level_lies": {"in the gap's upper half": "HSE06, DD-r²SCAN, HISS and r²SCAN"}, "the_lower_barrier_on_the_curves_is": {"the hole's": "HSE06, HISS and r²SCAN"}, "the_electron's_capture_is": {"not inverted": "HSE06, DD-r²SCAN, HISS and r²SCAN"}, "the_hole's_capture_is": {"inverted": "HSE06, DD-r²SCAN and HISS", "not inverted": "r²SCAN"}, "range_of_λ_among_the_hybrids_as_percent_of_its_mean": 12}, "atoms_in_HSE06": {"orbital_that_takes_the_carrier": "By Löwdin's projections at x = 0.5 and one k-point, which can make like atoms differ, it has 56% on H1 (mostly s) and 28% on N1 (mostly p), and 1% on the half of the atoms that is furthest from the defect.", "bonds_and_near_distances_that_change_most_Å_from_0_to_-1": ["N1–H1 1.026 → 2.350", "N1–B1 1.826 → 1.622", "Si1–N1 1.825 → 1.727", "Si2–N1 1.814 → 1.727", "N2–B1 1.539 → 1.597", "Si1–N7 1.704 → 1.748"], "columns": "atom | place at x = 0, in Å from the defect's middle | move to x = 1, in Å | moments at x = 0 and 1, in μB | Bader charges likewise", "nearest_atoms": ["H1 | -0.73 -0.29 0.71 | -0.78 -0.83 0.09 | 0.00 0.60 | 0.40 -0.03", "B1 | 0.73 0.29 -0.71 | -0.07 0.04 0.12 | 0.00 0.01 | 2.24 2.25", "N1 | -0.25 0.62 0.79 | 0.13 0.16 -0.04 | 0.00 0.07 | -1.93 -2.31", "N2 | 2.11 0.96 -0.59 | 0.01 0.01 0.00 | 0.00 0.00 | -2.34 -2.33", "N3 | -0.12 0.74 -1.95 | -0.01 0.01 0.01 | 0.00 0.00 | -2.34 -2.32", "N4 | 0.83 -1.29 -0.60 | -0.01 0.00 0.01 | 0.00 0.01 | -2.33 -2.32", "Si1 | -1.83 1.54 0.85 | 0.12 -0.09 -0.02 | 0.00 0.03 | 3.17 3.18", "Si2 | 0.67 0.32 2.32 | -0.02 0.02 -0.08 | 0.00 0.01 | 3.18 3.18", "Si3 | 0.88 -2.29 0.82 | -0.03 0.02 0.00 | 0.00 0.03 | 3.18 3.18", "N5 | -0.55 -3.32 0.85 | 0.01 -0.05 0.00 | 0.00 0.04 | -2.39 -2.39", "N6 | -3.96 -0.98 0.86 | -0.04 0.00 0.00 | 0.00 0.04 | -2.39 -2.39", "N7 | -1.55 3.22 0.87 | -0.01 -0.03 0.00 | 0.00 0.00 | -2.39 -2.39"]}, "curves_in_HSE06": {"columns": "x | Q in u½Å | the cell's energy in eV above its own minimum, of B_Si–H_i(0) | of B_Si–H_i(-1). Brackets mark a point that the curve leaves out, as one charge's electrons are changing their state there or before it, and a dash one that wasn't obtained.", "points": ["-0.21 | -0.39 | 2.658 | (4.059)", "-0.17 | -0.31 | 1.446 | (2.846)", "-0.12 | -0.22 | 0.630 | (2.029)", "-0.08 | -0.15 | 0.256 | (1.653)", "0.00 | 0.00 | 0.000 | (1.391)", "0.10 | 0.19 | 0.255 | (1.347)", "0.20 | 0.37 | 0.803 | 1.157", "0.30 | 0.56 | 1.446 | 0.900", "0.40 | 0.75 | 2.087 | 0.644", "0.50 | 0.94 | 2.678 | 0.428", "0.60 | 1.12 | 3.197 | 0.263", "0.70 | 1.31 | 3.636 | 0.144", "0.80 | 1.50 | 3.995 | 0.063", "0.90 | 1.69 | 4.281 | 0.016", "1.00 | 1.87 | 4.504 | 0.000", "1.26 | 2.37 | 4.869 | 0.117", "1.53 | 2.86 | 5.078 | 0.492", "1.79 | 3.35 | (5.371) | 1.167", "2.05 | 3.84 | (6.079) | 2.235"]}, "host_crystal": {"primitive_cell_Å": ["0.0000 0.0000 -2.9061", "3.8027 -6.5865 0.0000", "-7.6055 0.0000 0.0000"], "supercell_matrix": [[0, 2, 1], [0, 1, -1], [-4, -1, 0]], "nearest_image_Å": 13.2, "means_over_directions_in_r²SCAN": {"optical_permittivity": 4.02, "static_permittivity": 7.75, "mean_longitudinal_optical_phonon_meV": 130}, "masses_of_one_band_and_valley_in_HSE06": {"electron": {"density_of_states": 0.71, "harmonic_mean": 0.47}, "hole": {"density_of_states": 1.0, "harmonic_mean": 0.96}}}, "notes_on_the_results": {"notes_with_values_in_HSE06_unless_they_name_another_method": ["This B_Si–H_i(0) lies 0.34 eV above the lowest that was found at that charge, and so is metastable. The level between the two charges' lowest states is at 5.13 eV from the valence band's edge.", "At the other charge's structure B_Si–H_i(0) has a lower electronic state than the one whose values are given: by 0.14 eV in HSE06 (net spin 0 μB), 0.24 eV in DD-r²SCAN (net spin 0 μB), 0.23 eV in HISS (net spin 0 μB) and 0.30 eV in r²SCAN (net spin 0 μB).", "B_Si–H_i(-1) is never the lowest charge (a negative U), by at least 1.02 eV: 0 and -2 are equal at 4.10 eV from the valence band's edge.", "In HSE06, DD-r²SCAN and HISS the curves leave out one or more points at or between the minima, from where the energy or slope breaks from their trend, so barriers beyond that are less sure.", "In HSE06, DD-r²SCAN, HISS and r²SCAN an atom moves by over 0.6 Å, so one straight vibration describes the change only roughly."]}, "run_times": ["HSE06 relaxation and search for lower electronic states in our DFT code, 4 runs (169 atoms): 19 to 27 s each on one H200.", "HSE06 in our DFT code: both charges' relaxations, the points of both curves, and the searches for lower electronic states (169 atoms): 184 s on one H200.", "HSE06 relaxation of the perfect supercell, and band edges in the primitive cell, in our DFT code (168 atoms): 27 s on one H200.", "HSE06 electron–phonon couplings with the band edges in our DFT code (169 atoms): 61 s on one H200.", "DD-r²SCAN in our DFT code: both charges' relaxations, the points of both curves, and the searches for lower electronic states (169 atoms): 205 s on one H200.", "DD-r²SCAN relaxation of the perfect supercell, and band edges in the primitive cell, in our DFT code (168 atoms): 17 s on one H200.", "HISS in our DFT code: both charges' relaxations, the points of both curves, and the searches for lower electronic states (169 atoms): 306 s on one H100.", "HISS relaxation of the perfect supercell, and band edges in the primitive cell, in our DFT code (168 atoms): 37 s on one H200.", "r²SCAN in our DFT code: both charges' relaxations, the points of both curves, and the searches for lower electronic states (169 atoms): 368 s on 32 vCPUs (AMD EPYC).", "r²SCAN relaxation of the perfect supercell, and band edges in the primitive cell, in our DFT code (168 atoms): 12 s on 32 vCPUs (AMD EPYC)."]}